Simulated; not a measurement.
{"formula": "Ba3GeO", "space_group": "I4/mcm", "property": "surface energy and band edges", "of": {"face": "(1 0 0)", "termination": "Ba, with BaGeO at 1.50 Å beneath it as cut"}, "method": {"name": "r²SCAN+rVV10 on a slab, with HSE06 for the band edges that are marked so", "program": "dft", "known_error": "In our tests on ten faces, ionisation energies were on average 0.4 eV off in HSE06 and 0.8 in r²SCAN, and up to 1.1 and 1.7 too low (MgO), and seven faces' affinities 0.3 and 0.4 eV off on average, and up to 0.9 and 1.2; the surface energy is untested."}, "notes": ["The slab is bare and stoichiometric. A learned potential (PET-OMat) chose its cut and starting positions, from which r²SCAN+rVV10 relaxed it, with its middle held. A reconstruction may have been missed."], "caution": "Some of these results are doubtful; see the notes after them.", "values": {"surface_energy_J_per_m2": 0.57, "ionisation_energy_eV": 1.63, "electron_affinity_eV": 1.46, "ionisation_energy_hse06_eV": 1.56, "electron_affinity_hse06_eV": 1.25, "gap_at_face_eV": 0.17, "tensile_surface_stress_averaged_over_directions_N_per_m": 0.7, "outer_atoms_move_out_from_slab_middle_A": {"Ba": -0.15}}, "structure": {"cell": {"a": 7.524, "c": 10.747}, "sites": [["Ba", "4a", 0, 0, 0.25], ["Ba", "8h", 0.1987, 0.6987, 0], ["Ge", "4b", 0, 0.5, 0.25], ["O", "4c", 0, 0, 0]], "relaxed_in": "r²SCAN+rVV10", "starting_structure": "a calculated one from the Open Quantum Materials Database", "slab": {"atoms": 50, "thickness_A": 18.8, "surface_cell": {"a": 7.52, "b": 10.75, "gamma": 90.0}}}, "ground_state": {"method": "r²SCAN+rVV10", "program": "dft", "energy_above_hull_meV_per_atom": 9, "magnetic_order": "none"}, "notes_on_the_results": {"notes": ["Those differ slightly, which adds to the error of any difference between the runs, and can by itself fail a check.", "The ionisation energy lies outside the usual range, so it may be wrong.", "Relaxed in a learned potential, the crystal itself gains a little by distorting, which may have lowered this surface energy by up to 0.02 J/m².", "The cut breaks 4.9 Ba–Ge (3.76 Å) and 4.9 Ba–O (2.72 Å) bonds per nm², besides 9.9 Ba–Ge (4.18 Å) contacts, for the two new faces together.", "The remaining notes are on the crystal's structure and ground state.", "The crystal lies 9 meV per atom above another structure of this formula, one from the Materials Project in space group Pnma.", "In r²SCAN+rVV10, a gap as narrow as this crystal's is often half the real one, or less."]}, "run_times": {"this_property": ["The learned potential PET-OMat, first guess at the structure, which DFT may not use (10 atoms): 10 s on 4 vCPUs (AMD EPYC).", "The learned potential PET-OMat, screening and relaxations of candidate slabs, 3 runs (at most 128 atoms): from 45 s (1 face) to 7.2 min (12 faces) on 16 vCPUs, summing to 10 min.", "r²SCAN+rVV10 relaxation in a fixed cell, 8 runs (cell with vacuum): from 23 s (30 atoms, 9 k-points, 6 steps) to 2.6 min (80 atoms, 15 k-points, 4 steps) on 16 vCPUs (AMD EPYC), summing to 8.9 min.", "r²SCAN+rVV10 single point, 11 runs: from 16 s (30 atoms, 12 k-points, cell with vacuum) to 4.7 min (80 atoms, 40 k-points, cell with vacuum) on 16 vCPUs (AMD EPYC), summing to 12 min.", "r²SCAN+rVV10 single point, 3 runs: from 17 s (10 atoms, 112 k-points) to 38 s (30 atoms, 6 k-points, cell with vacuum) on 4 vCPUs (AMD EPYC), summing to 73 s.", "r²SCAN+rVV10 single point with band energies (50 atoms, 12 k-points, bands at 14 k-points, cell with vacuum): 58 s on 16 vCPUs (AMD EPYC).", "r²SCAN+rVV10 single point with band energies (10 atoms, 75 k-points, bands at 1 k-point): 9 s on 4 vCPUs (AMD EPYC).", "HSE06 single point with band energies, 2 runs (10 atoms, 75 k-points): 22 s (bands at 1 k-point) and 29 s (bands at 3 k-points) on 16 vCPUs (AMD EPYC).", "HSE06 single point, 2 runs (6 k-points, cell with vacuum): 84 s (30 atoms) and 7.5 min (60 atoms) on 16 vCPUs (AMD EPYC).", "r²SCAN+rVV10 single point, 2 runs (30 atoms, cell with vacuum): 50 s (9 k-points) and 4.0 min (64 k-points) on 16 vCPUs (AMD EPYC).", "HSE06 single point (30 atoms, 9 k-points, cell with vacuum): 21 min on 16 vCPUs (AMD EPYC).", "Together these used 18 vCPU-hours.", "These runs were for 4 cuts of its faces together."]}}